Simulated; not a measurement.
{"formula": "Mg5Ag4Ge", "space_group": "P4/mmm", "property": "Bader charges", "method": {"name": "r²SCAN, with Bader's analysis of the density", "program": "our DFT code", "known_error": "In our tests on over 100 crystals, our DFT code's and VASP's mean charges of an element differed by 0.01 e in the median, and by about 0.3 e at most, in perchlorates, where our DFT code's match a calculation with all the electrons."}, "notes": ["A Bader charge is not an oxidation state: in a salt it's usually smaller, and in an alloy it also counts how the atoms share the space.", "Our own script averages the atoms' charges, and gives any maximum of the density on a bond between two like atoms of a non-metal or metalloid to those atoms.", "Electrons between the atoms, as in an electride, count as an atom's unless the density has a maximum there."], "structure": {"cell": {"a": 3.328, "c": 16.435}, "sites": [["Mg", "1a", 0, 0, 0], ["Mg", "2g", 0, 0, 0.1987], ["Mg", "2g", 0, 0, 0.3984], ["Ag", "2h", 0.5, 0.5, 0.0993], ["Ag", "2h", 0.5, 0.5, 0.2971], ["Ge", "1d", 0.5, 0.5, 0.5]], "relaxed_in": "r²SCAN", "starting_structure": "a calculated one from the Alexandria database"}, "values": {"mean_charges_e": {"Mg": 1.56, "Ag": -1.54, "Ge": -1.63}, "mean_basin_volumes_Å3": {"Mg": 6.3, "Ag": 29.8, "Ge": 31.1}}, "ground_state": {"method": "r²SCAN", "program": "our DFT code", "energy_above_hull_meV_per_atom": 63, "magnetic_order": "none"}, "run_times": {"this_property": ["Our DFT code, r²SCAN single point with Bader charges (10 atoms, 484 k-points): 22 s on 4 vCPUs (AMD EPYC)."]}}